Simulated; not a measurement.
{"formula": "Mg3TiIr4", "space_group": "P4/mmm", "property": "optical response and colour of a metal", "method": {"name": "r²SCAN", "program": "dft", "known_error": "In our tests on 21 metals, its reflectance near 633 nm missed the measured one by 4 percentage points in the median, but by 19 to 28 in copper, TiN and AuAl₂, and in an earlier test by 38 in VN."}, "notes": ["The spectrum is that of independent particles, without local fields or spin–orbit coupling. The free electrons' damping isn't calculated, but taken as 0.1 eV. The transitions between bands are smeared by 0.1 eV, and their lifetimes, which would smooth peaks and dips, are left out.", "A reflectance is a flat surface's at normal incidence, and the colour is that of its mirror reflection in daylight. They and ε are means over polarisations. The film is free-standing and has that mean ε, and the sunlight is AM1.5G. The sphere is far smaller than the wavelength, and a value for a range is a mean over photon energy.", "The lowest plasmon is taken as the first energy at which ε₁ rises through zero with an ε₂ under 2, or under 5 if that zero is sharp. The strongest peak of energy loss can lie far higher. Over 8 eV ε₁ often grazes zero, so the plasmon can be many eV wide, and another zero could have counted. Its energy hasn't been tested against measurement."], "structure": {"cell": {"a": 4.347, "c": 6.197}, "sites": [["Mg", "1a", 0, 0, 0], ["Mg", "1b", 0, 0, 0.5], ["Mg", "1c", 0.5, 0.5, 0], ["Ti", "1d", 0.5, 0.5, 0.5], ["Ir", "4i", 0, 0.5, 0.2548]], "relaxed_in": "r²SCAN", "starting_structure": "a calculated one from the Alexandria database"}, "values": {"unscreened_plasma_energy_of_free_electrons_eV": 6.24, "least_unscreened_plasma_energy_over_polarisations_eV": 6.16, "polarisation_of_plasmon_and_onset": "none, as they are those of the mean ε", "lowest_plasmon_eV": 19.13, "interband_onset_eV": null, "reflectance_percent": {"450 nm": 53, "550 nm": 58, "633 nm": 53, "650 nm": 52}, "permittivity_at_633_nm": {"ε1": 6.6, "ε2": 24}, "interband_ε2": {"0.5 eV": 38, "0.75 eV": 22, "1 eV": 17, "1.25 eV": 10, "1.5 eV": 9.8, "2 eV": 24, "3 eV": 15, "5 eV": 8.2}, "colour_CIELAB": {"L*": 80, "a*": -4, "b*": 3, "C*": 5}, "sunlight_absorbed_by_an_opaque_piece_percent": 39, "daylight_through_a_10_nm_film_percent": 18, "width_of_hyperbolic_range_eV": 0.0, "absorption_of_a_small_sphere_in_water_um2_per_um3": {"400 to 700 nm": 13, "700 to 1350 nm": 7.6}, "mean_interband_ε2_from_800_to_2500_nm": 18}, "ground_state": {"method": "r²SCAN", "program": "dft", "energy_above_hull_meV_per_atom": 20, "magnetic_order": "none"}, "notes_on_the_results": {"notes": ["The free electrons' plasma energy is 6.24 eV (6.2 across c and 6.4 along c). The mean ε₁ first rises through zero at 1.49 eV, but with an ε₂ of 11 that is too damped to count as a plasmon. The lowest zero that is sharp, or has little loss, is the plasmon at 19.13 eV.", "Up to 8 eV, the mean ε₂ of the transitions between bands has a local peak of 25 at 2.2 eV. It is already over 1 at 0.3 eV, the lowest energy that is looked at, so no onset is given. A clear window, in which it stays under 1 just above the plasmon, is looked for only where the plasmon lies under 5 eV.", "At 633 nm, by axis, ε is 4.2 + 28i across c and 11 + 17i along c. Depending on the polarisation, it reflects 57% across c and 46% along c, a contrast of 11 points.", "Between 0.5 and 5 eV, a small sphere of it in water absorbs with its most prominent peak at 1.46 eV, where its cross-section for each volume is 14 μm² per μm³ and ε is −5.2 + 8.6i for the polarisation that absorbs most. By 5 eV that cross-section has risen further, to 63. The sphere's plasmon needs ε₁ near −3.5 and a small ε₂.", "From 2.06 eV to 2.32 eV, ε₁ is negative for one polarisation and positive for another, and that is the widest of several such stretches. But to count as hyperbolic it has to be larger in size than ε₂ in both, and no such range is 0.05 eV wide. Within that stretch it comes nearest at 2.28 eV, where ε is −2.9 + 21i across c and 4.7 + 33i along c."]}, "run_times": {"this_property": ["r²SCAN single point with independent-particle optics (8 atoms, 490 k-points, 245-point k-mesh for the optics, 118 bands, k·p interpolation between the k-points): 61 s on 4 vCPUs (AMD EPYC)."]}}